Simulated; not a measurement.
{"formula": "TiAgZnIn", "space_group": "P4mm", "property": "magnetic moments under pressure", "method": {"name": "r²SCAN, from cells of slightly less and more volume with the shape and atoms relaxed, at 0 K", "program": "dft", "known_error": "In our tests of r²SCAN on three strongly magnetic metals, the net moment's fall with pressure was within 12% of the measured one in two of them, but three times too small in YFe₂, and in 29 crystals whose d ln m/d ln V was 1 or more, another meta-GGA found no magnetic order in half, and typically differed by a factor of two in the rest."}, "notes": ["The remaining notes are on the crystal's structure and ground state.", "r²SCAN can give a metal moments that are too large, or that the real one lacks, and can choose the wrong order."], "values": {"log_moment_slope_with_log_volume": 0.97, "hydrostatic_bulk_modulus_GPa": 100}, "structure": {"cell": {"a": 2.995, "c": 7.785}, "sites": [["Ti", "1a", 0, 0, 0], ["Ag", "1a", 0, 0, 0.4461], ["Zn", "1b", 0.5, 0.5, 0.2256], ["In", "1b", 0.5, 0.5, 0.7209]], "relaxed_in": "r²SCAN", "starting_structure": "a calculated one from the Alexandria database"}, "ground_state": {"method": "r²SCAN", "program": "dft", "energy_above_hull_meV_per_atom": 61, "magnetic_order": "antiferromagnetic"}, "notes_on_the_results": {"notes": ["With 2% less and more volume (steps of 0.02 in ln V), and the shape and atoms relaxed, in the same magnetic order, the pressure changes by +2.10 and −1.90 GPa, which is a bulk modulus of 100 GPa. Each 1% of volume changes a by 0.31% and c by 0.38%.", "The integral of the spin density's size, which is 0.28 μB per atom, changes by −1.91% when squeezed and by +1.97% when stretched, so d ln m/d ln V is 0.97."]}, "run_times": {"this_property": ["r²SCAN relaxation in a fixed cell, 5 runs (8 atoms, 676 k-points, spin-polarised): from 42 s (1 step) to 84 s (4 steps) on 16 vCPUs (Intel Xeon), summing to 5.4 min."]}}